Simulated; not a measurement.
{"formula": "SmCrB4", "space_group": "Pbam", "property": "magnetic moments under pressure", "method": {"name": "r²SCAN, from cells of slightly less and more volume with the shape and atoms relaxed, at 0 K", "program": "our DFT code", "known_error": "In our tests of r²SCAN on three strongly magnetic metals, the net moment's fall with pressure was within 12% of the measured one in two of them, but three times too small in YFe₂, and in 29 crystals whose d ln m/d ln V was 1 or more, another meta-GGA found no magnetic order in half, and typically differed by a factor of two in the rest; none of those tests used our PAW files with 4f in the core."}, "notes": ["The remaining notes are on the crystal's structure and ground state.", "Sm is calculated as trivalent, with its 4f electrons held in the core, so their moment and levels are left out. Its PAW file is pslibrary's, regenerated with an added f projector that was set by agreement with VASP.", "r²SCAN can give a metal moments that are too large, or that the real one lacks, and can choose the wrong order."], "structure": {"cell": {"a": 6.007, "b": 11.62, "c": 3.521}, "sites": [["Sm", "4g", 0.1228, 0.1515, 0], ["Cr", "4g", 0.1252, 0.4176, 0], ["B", "4h", 0.0254, 0.6894, 0.5], ["B", "4h", 0.112, 0.5457, 0.5], ["B", "4h", 0.14, 0.9675, 0.5], ["B", "4h", 0.2206, 0.8163, 0.5]], "relaxed_in": "r²SCAN", "starting_structure": "a calculated one from the Materials Project"}, "values": {"log_moment_slope_with_log_volume": 1.92, "hydrostatic_bulk_modulus_GPa": 196}, "ground_state": {"method": "r²SCAN", "program": "our DFT code", "energy_above_hull_meV_per_atom": 0, "magnetic_order_without_4f_moments": "antiferromagnetic"}, "notes_on_the_results": {"notes": ["With 2% less and more volume (steps of 0.02 in ln V), and the shape and atoms relaxed, in the same magnetic order, the pressure changes by +4.09 and −3.76 GPa, which is a bulk modulus of 196 GPa. Each 1% of volume changes a by 0.31%, b by 0.30% and c by 0.39%.", "The integral of the spin density's size, which is 0.39 μB per atom, changes by −3.86% when squeezed and by +3.84% when stretched, so d ln m/d ln V is 1.92."]}, "run_times": {"this_property": ["Our DFT code, r²SCAN relaxation in a fixed cell, 6 runs (24 atoms, 360 k-points, spin-polarised): from 54 s (2 steps) to 2.0 min (4 steps) on 16 vCPUs (AMD EPYC), summing to 7.5 min."]}}